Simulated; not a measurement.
{"formula": "MnMoS4", "space_group": "Cmm2", "property": "Bader charges", "method": {"name": "r²SCAN+rVV10, with Bader's analysis of the density", "program": "our DFT code", "known_error": "In our tests on over 100 crystals, our DFT code's and VASP's mean charges of an element differed by 0.01 e in the median, and by about 0.3 e at most, in perchlorates, where our DFT code's match a calculation with all the electrons."}, "notes": ["A Bader charge is not an oxidation state: in a salt it's usually smaller, and in an alloy it also counts how the atoms share the space.", "Our own script averages the atoms' charges, and gives any maximum of the density on a bond between two like atoms of a non-metal or metalloid to those atoms.", "The remaining notes are on the crystal's structure and ground state.", "r²SCAN+rVV10 can choose the wrong magnetic order, or give one to a crystal that really has none."], "caution": "The crystal's structure or ground state is in some doubt; see the notes after the results.", "structure": {"cell": {"a": 3.231, "b": 12.236, "c": 5.384}, "sites": [["Mn", "2a", 0, 0, 0], ["Mo", "2b", 0, 0.5, 0.4942], ["S", "4e", 0, 0.1227, 0.6728], ["S", "4e", 0, 0.3798, 0.1503]], "relaxed_in": "r²SCAN+rVV10", "starting_structure": "a calculated one from the Open Quantum Materials Database"}, "values": {"mean_charges_e": {"Mn": 1.08, "Mo": 1.4, "S": -0.62}, "mean_basin_volumes_Å3": {"Mn": 9.2, "Mo": 12.3, "S": 21.2}}, "ground_state": {"method": "r²SCAN+rVV10", "program": "our DFT code", "energy_above_hull_meV_per_atom": 188, "magnetic_order": "antiferromagnetic"}, "notes_on_the_results": {"notes": ["The remaining notes are on the crystal's structure and ground state.", "Calculated moments can open a gap as narrow as this crystal's in one that is really a metal, as r²SCAN's do in TaSe₂, though a real gap may also be wider."]}, "run_times": {"this_property": ["Our DFT code, r²SCAN+rVV10 single point with Bader charges (12 atoms, 400 k-points, spin-polarised): 66 s on 16 vCPUs (AMD EPYC)."]}}